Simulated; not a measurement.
{"formula": "Ba4HfTi3O12", "space_group": "I4mm", "property": "surface energy and band edges", "of": {"face": "(1 0 1)", "terminations": ["half a plane of O, with Ba2Ti2O2 at 1.36 Å beneath it as cut", "half a plane of O, with Ba2HfTiO2 at 1.49 Å beneath it as cut"]}, "method": {"name": "r²SCAN on a slab", "program": "dft"}, "notes": ["Those differ slightly, which adds to the error of any difference between the runs, and can by itself fail a check.", "The cut leaves half of one plane on each side, and a face that ends in a whole plane can have very different values.", "The cut breaks 25.9 Ba–O (2.83 to 2.91 Å), 6.5 Ti–O (1.96 to 2.27 Å) and 2.2 Hf–O (2.13 Å) bonds per nm², for the two new faces together.", "The slab's two sides differ, so its energy and stress are their means, and any pair of numbers is in the order of the terminations.", "The slab is bare and stoichiometric. A learned potential (PET-OMat) chose its cut.", "The values leave out spin–orbit coupling.", "The remaining notes are on the crystal's structure and ground state.", "The gap in r²SCAN is typically 20 to 30% too narrow, by our tests."], "caution": "Some of these results are doubtful; see the notes after them.", "structure": {"cell": {"a": 8.061, "c": 8.185}, "sites": [["Ba", "8c", 0.2493, 0.2493, 0], ["Hf", "2a", 0, 0, 0.2527], ["Ti", "2a", 0, 0, 0.7507], ["Ti", "4b", 0, 0.5, 0.2377], ["O", "2a", 0, 0, 0.0001], ["O", "2a", 0, 0, 0.5129], ["O", "4b", 0, 0.5, 0.0154], ["O", "8d", 0.2496, 0, 0.7557], ["O", "8d", 0.2574, 0, 0.2584]], "relaxed_in": "r²SCAN", "starting_structure": "an ordered model of a disordered alloy, made by putting other elements into a structure from the Materials Project or the Crystallography Open Database and relaxing it with the learned potential PET-OMat", "slab": {"atoms": 60, "thickness_A": 17.2, "surface_cell": {"a": 7.02, "b": 7.02, "gamma": 70.1}}}, "values": {"mean_surface_energy_J_per_m2": null, "ionisation_energy_eV": null, "electron_affinity_eV": null}, "ground_state": {"method": "r²SCAN", "program": "dft", "energy_above_hull_meV_per_atom": 8, "magnetic_order": "none"}, "notes_on_the_results": {"notes": ["As cut, the slab has an electric field inside, from a polar cut or from charge that passes between its sides, and it wasn't relaxed. Another termination of this face needn't have one. Such a field tilts a slab's levels, and makes its energy depend on its thickness. So its figures are unreliable, and none is given as a value."], "on_the_method": {"known_error": "None applies, since it gives no value."}}, "run_times": {"this_property": ["The learned potential PET-OMat, first guess at the structure, which DFT may not use (20 atoms): 8 s on 4 vCPUs (Intel Xeon).", "The learned potential PET-OMat, screening and relaxations of candidate slabs, 6 runs (at most 128 atoms): from 68 s (1 face) to 6.4 min (12 faces) on 16 vCPUs (AMD EPYC), summing to 15 min.", "r²SCAN single point, 23 runs: from 18 s (40 atoms, 9 k-points, cell with vacuum) to 11 min (120 atoms, 40 k-points, cell with vacuum) on 16 vCPUs, summing to 40 min.", "r²SCAN single point, 7 runs: from 20 s to 28 s (both of those: 20 atoms, 45 k-points) on 4 vCPUs (AMD EPYC), summing to 2.8 min.", "r²SCAN relaxation in a fixed cell, 6 runs (cell with vacuum): from 32 s (40 atoms, 9 k-points, 7 steps) to 77 s (60 atoms, 9 k-points, 8 steps) on 16 vCPUs (AMD EPYC), summing to 5.0 min.", "r²SCAN single point with band energies, 3 runs (9 k-points, cell with vacuum): from 54 s (60 atoms, bands at 13 k-points) to 2.4 min (100 atoms, bands at 16 k-points) on 16 vCPUs (AMD EPYC), summing to 4.5 min.", "r²SCAN single point with band energies, 2 runs (20 atoms, bands at 1 k-point): 15 s (3×3×3 k-mesh) and 16 s (32 k-points) on 4 vCPUs (AMD EPYC).", "HSE06 single point (20 atoms, 32 k-points): 25 s on 16 vCPUs (AMD EPYC).", "HSE06 single point, 3 runs (4 k-points, cell with vacuum): from 7.5 min (40 atoms) to 21 min (60 atoms) on 16 vCPUs (AMD EPYC), summing to 38 min.", "r²SCAN single point, 2 runs (100 atoms, cell with vacuum): 3.3 min (9 k-points) and 8.1 min (49 k-points) on 16 vCPUs (AMD EPYC).", "Together these used 31 vCPU-hours.", "These runs were for 8 cuts of its faces together."]}}